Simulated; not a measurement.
{"formula": "C13H12Cl2FeN3O3", "space_group": "P-1", "property": "Bader charges", "method": {"name": "r²SCAN+rVV10, with Bader's analysis of the density", "program": "our DFT code", "known_error": "In our tests on over 100 crystals, our DFT code's and VASP's mean charges of an element differed by 0.01 e in the median, and by about 0.3 e at most, in perchlorates, where our DFT code's match a calculation with all the electrons."}, "notes": ["Sites are numbered by element in the order of the structure's list, and are given only where an element's atoms differ by 0.05 e or more.", "A Bader charge is not an oxidation state: in a salt it's usually smaller, and in an alloy it also counts how the atoms share the space.", "Our own script averages the atoms' charges, and gives any maximum of the density on a bond between two like atoms of a non-metal or metalloid to those atoms.", "The remaining notes are on the crystal's structure and ground state.", "Without a U, the gap in r²SCAN+rVV10 of a compound with moments on an open d shell can be several times too narrow.", "r²SCAN+rVV10 can choose the wrong magnetic order, or give one to a crystal that really has none."], "values": {"mean_charges_e": {"N": -1.36, "H": 0.14, "Fe": 1.72, "C": 0.43, "O": -1.2, "Cl": -0.63}, "charges_of_unlike_sites_e": {"H1": 0.12, "H2": 0.11, "H3": 0.08, "H4": 0.13, "H5": 0.13, "H6": 0.08, "H7": 0.04, "H8": 0.04, "H9": 0.65, "H10": 0.05, "H11": 0.12, "H12": 0.13, "C1": -0.01, "C2": 0.53, "C3": -0.01, "C4": 0.0, "C5": 0.52, "C6": 1.53, "C7": 0.53, "C8": 1.52, "C9": 0.5, "C10": -0.01, "C11": 0.45, "C12": 0.0, "C13": -0.01}, "mean_basin_volumes_Å3": {"N": 12.5, "H": 6.0, "Fe": 8.7, "C": 9.4, "O": 15.5, "Cl": 33.9}}, "structure": {"cell": {"a": 8.276, "b": 8.377, "c": 11.613, "alpha": 101.52, "beta": 96.61, "gamma": 111.78}, "sites": [["N", "2i", 0.1258, 0.027, 0.3088], ["N", "2i", 0.2702, 0.8347, 0.3967], ["N", "2i", 0.2825, 0.6155, 0.207], ["H", "2i", 0.0017, 0.069, 0.1604], ["H", "2i", 0.0494, 0.6775, 0.7204], ["H", "2i", 0.0592, 0.4161, 0.5048], ["H", "2i", 0.2058, 0.2489, 0.5977], ["H", "2i", 0.2173, 0.5216, 0.0221], ["H", "2i", 0.3554, 0.304, 0.0182], ["H", "2i", 0.3758, 0.1186, 0.8213], ["H", "2i", 0.3432, 0.912, 0.8553], ["H", "2i", 0.5218, 0.0254, 0.3128], ["H", "2i", 0.4705, 0.8916, 0.0615], ["H", "2i", 0.5021, 0.2849, 0.2145], ["H", "2i", 0.4977, 0.4804, 0.404], ["Fe", "2i", 0.1692, 0.805, 0.2167], ["C", "2i", 0.0163, 0.2546, 0.3246], ["C", "2i", 0.0439, 0.1136, 0.2574], ["C", "2i", 0.0766, 0.3065, 0.4484], ["C", "2i", 0.1604, 0.2157, 0.5015], ["C", "2i", 0.1819, 0.076, 0.4285], ["C", "2i", 0.2664, 0.9699, 0.4814], ["C", "2i", 0.2824, 0.5097, 0.1045], ["C", "2i", 0.3469, 0.7234, 0.4237], ["C", "2i", 0.358, 0.6046, 0.3125], ["C", "2i", 0.3608, 0.389, 0.1034], ["C", "2i", 0.4429, 0.0385, 0.8504], ["C", "2i", 0.4397, 0.4882, 0.3181], ["C", "2i", 0.4419, 0.3791, 0.2116], ["O", "2i", 0.3233, 0.0125, 0.5906], ["O", "2i", 0.4019, 0.7146, 0.5238], ["O", "2i", 0.4488, 0.9928, 0.2317], ["Cl", "2i", 0.1094, 0.3995, 0.7882], ["Cl", "2i", 0.1231, 0.8299, 0.0272]], "relaxed_in": "r²SCAN+rVV10", "starting_structure": "a measured one from the Crystallography Open Database"}, "ground_state": {"method": "r²SCAN+rVV10", "program": "our DFT code", "energy_above_hull_meV_per_atom": 240, "magnetic_order": "antiferromagnetic"}, "run_times": {"this_property": ["Our DFT code, r²SCAN+rVV10 single point with Bader charges (68 atoms, 60 k-points, spin-polarised): 2.5 min on 16 vCPUs (AMD EPYC)."]}}